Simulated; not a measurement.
{"formula": "BS", "space_group": "R-3m", "property": "orbital make-up of the electronic states", "method": {"name": "r²SCAN+rVV10, with Löwdin's projections of the states", "program": "our DFT code", "known_error": "In our tests on 61 crystals, our DFT code and VASP agreed within 0.05 eV on a centre and 1 point on a share nine times in ten, but another choice of orbitals often changes a share by 10 to 60% of itself, and typically moves a centre by 0.1 eV, or by 0.3 for an early metal's d and 0.7 for a metal's p."}, "notes": ["Our DFT code projects the states on free atoms' orbitals, made orthogonal by Löwdin's method, and our own script averages over energy, so counts and shares are approximate.", "A shell's centre is the mean energy of the middle 80% of its filled states, over all its element's atoms, and its marks are the means around their 10% and 90% points. Its count includes its share of the bonds, so a formally empty shell has one too.", "Energies are from the valence-band top, and states are counted down to −17 eV. A shell may have gaps between its marks, so its centre is a mean and needn't be a level. Weight in a distant band can pull a mark far out, and the centre too.", "The shares of the highest filled and the lowest empty state are means over any states that are degenerate with them. Those within 0.3 eV can differ, since a flatter band nearby can outweigh that state.", "The remaining notes are on the crystal's structure and ground state.", "The gap in r²SCAN+rVV10 is typically 20 to 30% too narrow, by our tests."], "caution": "Some of these results are doubtful; see the notes after them.", "values": {"filled_shells": {"B 2p": {"electrons_per_atom": 2.3, "centre_eV": null, "lower_mark_eV": null, "upper_mark_eV": -2.2}, "S 3p": {"electrons_per_atom": 4.1, "centre_eV": -4.98, "lower_mark_eV": -9.3, "upper_mark_eV": -2.2}}, "shares_within_0.3_eV_of_the_valence_band_top_percent": {"S 3p": 60, "B 2p": 34, "the rest": 6}, "shares_within_0.3_eV_of_the_conduction_band_bottom_percent": {"B 2p": 38, "S 3p": 17, "the rest": 45}, "shares_of_the_highest_filled_state_percent": {"S 3p": 62, "B 2p": 33, "the rest": 5}, "shares_of_the_lowest_empty_state_percent": {"B 2p": 41, "S 3p": 19, "the rest": 40}}, "structure": {"cell": {"a": 3.05, "c": 20.443}, "sites": [["B", "6c", 0, 0, 0.0415], ["S", "6c", 0, 0, 0.251]], "relaxed_in": "r²SCAN+rVV10", "starting_structure": "a calculated one from the Open Quantum Materials Database"}, "ground_state": {"method": "r²SCAN+rVV10", "program": "our DFT code", "energy_above_hull_meV_per_atom": 0, "magnetic_order": "none"}, "notes_on_the_results": {"notes": ["Part of B 2p lies far down, among the s bands, which pull its lower mark down to −15.1 eV, and can pull its centre too, which comes out at −6.46 eV, so neither is given as a value.", "The rest of the states lies in shells that aren't named, such as most elements' outer s, or in no orbital, as between the atoms. At the conduction-band bottom it is so large that the named shells are a poor description."]}, "run_times": {"this_property": ["Our DFT code, r²SCAN+rVV10 single point with density of states (4 atoms, 10×10×10 k-mesh, 21×21×21 k-mesh for the density of states): 7 s on 16 vCPUs (AMD EPYC)."]}}